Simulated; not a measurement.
{"formula": "Rb2SnTe2S", "space_group": "P-1", "property": "Mössbauer parameters", "of": {"nucleus": "119Sn"}, "method": {"name": "r²SCAN+rVV10", "program": "dft", "known_error": "In our tests its isomer shifts missed 27 measured ones by 0.12 mm/s on average, and its splittings were typically a quarter off, and too large for tin(II)."}, "notes": ["The parameters are for atoms at rest. Velocities are for the γ ray of 23.87 keV. The splitting has the sign of eQVzz, for the excited level's tabulated quadrupole moment Q of −132 mb (Stone, IAEA, INDC(NDS)-0833, 2021).", "The isomer shift is against CaSnO₃ or SnO₂, from the density at the nucleus by a straight line that is fitted to the measured shifts of 27 sites. How well it ranks similar crystals hasn't been tested.", "Spin–orbit coupling is left out, which can move the gradients at and beside Sn and Te. In our tests it moved some heavy elements' by next to nothing, and Bi's in Bi₂Se₃ by over half.", "Where the asymmetry is near 1, the signs and Vzz's axis say little.", "The remaining notes are on the crystal's structure and ground state.", "The gap in r²SCAN+rVV10 is typically 20 to 30% too narrow, by our tests."], "values": {"sites": {"Sn": {"isomer_shift_mm_per_s": 1.58, "quadrupole_splitting_mm_per_s": 1.06, "Vzz_1e21_V_per_m2": -11.2, "asymmetry": 0.97, "Vzz_axis": "at 86° to its shortest bond (to S)"}}}, "structure": {"cell": {"a": 7.358, "b": 8.203, "c": 9.031, "alpha": 77.39, "beta": 71.83, "gamma": 68.34}, "sites": [["Rb", "2i", 0.094, 0.1778, 0.1522], ["Rb", "2i", 0.3327, 0.5718, 0.3286], ["Sn", "2i", 0.3711, 0.0506, 0.6851], ["Te", "2i", 0.1554, 0.3857, 0.737], ["Te", "2i", 0.3879, 0.7905, 0.9242], ["S", "2i", 0.2837, 0.9598, 0.4766]], "relaxed_in": "r²SCAN+rVV10", "starting_structure": "a calculated one from the Open Quantum Materials Database"}, "ground_state": {"method": "r²SCAN+rVV10", "program": "dft", "energy_above_hull_meV_per_atom": 17, "magnetic_order": "none"}, "notes_on_the_results": {"notes": ["By Löwdin's projections, Sn's valence shell holds 1.27 s and 2.15 p electrons, of which the p orbital along the axis of Vzz holds 0.79 electrons, and the two across it 0.68 each on average. These counts move charge from anions to cations, so they compare only between sites with like neighbours, and to about 0.03 electron. In our tests an imbalance of under 0.2 electron followed the gradient poorly. In a few test crystals an s electron was worth about +3.6 mm/s of shift, and a p electron −0.4."]}, "run_times": {"this_property": ["r²SCAN+rVV10 single point with electric field gradients (12 atoms, 80 k-points): 17 s on 16 vCPUs (Intel Xeon).", "r²SCAN+rVV10 single point (12 atoms, 80 k-points): 31 s on 16 vCPUs (Intel Xeon).", "Together these used 13 vCPU-minutes."]}}